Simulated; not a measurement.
{"formula": "Sr2CuAu6Sn", "space_group": "C2/m", "property": "electric field gradients and quadrupole couplings", "method": {"name": "r²SCAN", "program": "dft", "known_error": "These runs use's own PAW data, which differ from the ground state's."}, "notes": ["The gradients are for atoms at rest. Vzz is the tensor's principal value of largest size. A coupling is the size of eQVzz/h, for the isotope's tabulated quadrupole moment Q (Stone, IAEA, INDC(NDS)-0833, 2021). A site's number counts its element's sites in the structure's order.", "Spin–orbit coupling is left out, which can move the gradients at and beside Au and Sn. In our tests it moved some heavy elements' by next to nothing, and Bi's in Bi₂Se₃ by over half."], "caution": "Some of these results are doubtful; see the notes after them.", "values": {"sites": {"Sr": {"Vzz_1e21_V_per_m2": 1.23, "asymmetry": 0.22, "isotope": "87Sr", "quadrupole_coupling_size_MHz": 9.05, "highest_NQR_line_MHz": 1.5}, "Cu": {"Vzz_1e21_V_per_m2": -3.78, "asymmetry": 0.3, "isotope": "63Cu", "quadrupole_coupling_size_MHz": 20.1, "highest_NQR_line_MHz": 10.2}, "Au1": {"Vzz_1e21_V_per_m2": -23.1, "asymmetry": 0.13, "Vzz_axis": "at 34° to its shortest bond (to Cu)", "isotope": "197Au", "quadrupole_coupling_size_MHz": 305, "highest_NQR_line_MHz": 153}, "Au2": {"Vzz_1e21_V_per_m2": -22.5, "asymmetry": 0.22, "Vzz_axis": "at 33° to its shortest bond (to Cu)", "isotope": "197Au", "quadrupole_coupling_size_MHz": 298, "highest_NQR_line_MHz": 150}, "Sn": {"Vzz_1e21_V_per_m2": -7.63, "asymmetry": 0.68}}}, "structure": {"cell": {"a": 13.107, "b": 5.589, "c": 9.019, "beta": 133.87}, "sites": [["Sr", "4i", 0.2535, 0, 0.7938], ["Cu", "2a", 0, 0, 0], ["Au", "4i", 0.242, 0, 0.3836], ["Au", "8j", 0.0002, 0.2473, 0.7604], ["Sn", "2d", 0, 0.5, 0.5]], "relaxed_in": "r²SCAN", "starting_structure": "a calculated one from the Alexandria database"}, "ground_state": {"method": "r²SCAN", "program": "dft", "energy_above_hull_meV_per_atom": 89, "magnetic_order": "none"}, "notes_on_the_results": {"notes": ["By Löwdin's projections in the DFT code, Au1's d orbitals hold 9.74 electrons, and dxy + dx²−y² − (dxz + dyz)/2 − dz² is +0.05, with z along the axis of Vzz; Au2's d orbitals hold 9.71 electrons, and dxy + dx²−y² − (dxz + dyz)/2 − dz² is +0.05, with z along the axis of Vzz. These counts move charge from anions to cations, so they compare only between sites with like neighbours, and to about 0.03 electron. A positive imbalance makes Vzz more positive, but uneven p orbitals, which aren't counted, often outweigh it.", "The gradient at Au1 and Au2 is less sure than the known error says. Those of linear gold(I) were 11 to 38% too small, and those of square-planar gold(III) up to 1.9 mm/s off, most of all where the measured one is near zero.", "At Sr, Cu and Sn, a coarser mesh of k-points may change the gradient by up to a quarter, or by 0.04 × 10²¹ V/m² where it is small."]}, "run_times": {"this_property": ["r²SCAN single point with electric field gradients (10 atoms, 1,944 k-points): 2.3 min on 16 vCPUs (Intel Xeon).", "r²SCAN single point with electric field gradients on a coarser k-mesh as a check (10 atoms, 864 k-points): 49 s on 16 vCPUs (Intel Xeon).", "r²SCAN single point (10 atoms, 360 k-points): 24 s on 16 vCPUs (Intel Xeon).", "Together these used 56 vCPU-minutes."]}}